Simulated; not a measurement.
{"formula": "Mg6Se5S", "space_group": "C2/m", "property": "point defect", "of": {"defect": "V on Mg's site", "site": ["Mg", "4i", 0.2573, 0, 0.7463]}, "method": {"name": "r²SCAN supercell at one k-point, searched from several starting structures in PBEsol, corrected for its size, and set against HSE06's band edges", "program": "VASP 6.6.1, with our DFT code for the band edges and the permittivity, and pydefect 0.10.1 for the correction", "known_error": "Twenty-nine levels of Ti to Cu, nearly all in tetrahedral semiconductors, were 0.2 eV from measured ones on average, but both in gaps of over 3.5 eV were 0.8 too high; formation energies were 0.5 eV off for Schottky and Frenkel pairs, nearly all in halides, and a like calculation of neutral oxygen vacancies was 0.8 eV off."}, "notes": ["Aligned by the mean electrostatic potential, HSE06's valence-band top lies 0.34 eV below r²SCAN's, and its conduction-band bottom 0.10 eV below r²SCAN's, whose gap is 2.54 eV with the supercell's settings. Unless it is said below, a deep level stays put while those edges move, so its depth changes by that edge's shift.", "The remaining notes are on the crystal's structure and ground state.", "The gap in r²SCAN is typically 20 to 30% too narrow, by our tests."], "caution": "Some of these results are doubtful; see the notes after them.", "values": {"host_band_gap_eV": 2.78, "stable_charges": [2, 1, 0], "transition_levels": [{"charges": "+2/+1", "above_valence_band_eV": 0.16, "below_conduction_band_eV": 2.62}, {"charges": "+1/0", "above_valence_band_eV": 1.01, "below_conduction_band_eV": 1.77}], "formation_energy_with_fermi_level_at_valence_band_top_eV": {"+3": -0.55, "+2": -0.8, "+1": -0.65, "0": 0.36, "-1": 3.76}, "formation_energy_with_fermi_level_in_mid_gap_eV": 0.36, "growth_for_these_energies": {"favours_the_defect": "most", "chemical_potentials_from_elements_at_0_K_eV": {"V": 0.0, "Mg": -0.71}, "in_equilibrium_with": ["the phases into which the crystal would decompose, in its place", "solid MgS from the Materials Project", "solid VS from the Materials Project"]}, "unpaired_electrons": {"+2": 1, "+1": 2, "0": 3}, "capture_of_a_carrier": {"charge_before": 1, "captures": "electron", "zero_phonon_line_eV": 1.77, "relaxation_energy_eV": 0.42, "mean_phonon_energy_meV": 28, "huang_rhys_factor": 15.1, "classical_barrier_to_nonradiative_capture_eV": 1.07, "emission_peak_if_radiative_eV": 1.35, "emission_width_at_300_K_eV": 0.36}}, "structure": {"cell": {"a": 6.65, "b": 11.519, "c": 6.648, "beta": 109.47}, "sites": [["Mg", "4i", 0.2573, 0, 0.7463], ["Mg", "8j", 0.2447, 0.3375, 0.7469], ["Se", "2a", 0, 0, 0], ["Se", "4g", 0, 0.3331, 0], ["Se", "4h", 0, 0.1669, 0.5], ["S", "2d", 0, 0.5, 0.5]], "relaxed_in": "r²SCAN", "starting_structure": "a calculated one from the Alexandria database"}, "ground_state": {"method": "r²SCAN", "program": "our DFT code", "energy_above_hull_meV_per_atom": 16, "magnetic_order": "none"}, "notes_on_the_results": {"notes": ["Charges from +3 to −1 were calculated, in a supercell of 48 atoms whose images lie 10.2 Å apart. There, at one mean-value k-point, away from Γ, VASP relaxed 29 defect structures with PBEsol, and then, with r²SCAN, the best at each charge that the defect held. A relaxation stops, often at its first step in the second functional, once it is predicted to gain under 4 meV more in the first or 8 meV in the second, and that gain is counted. One that runs out of steps may have up to 50 meV left. The size correction (after Kumagai and Oba) uses a static permittivity of 17.1 to 17.2 by axis. Of two sites it is on the one that is lowest at a charge of +3, by 0.10 eV in PBEsol. Its other charges were started only there, and on another site its levels may differ.", "At a charge of +2, with one unpaired electron and 77% of the atoms' spin on one V, it has 1 S at 2.31 Å and 5 Se at 2.57 to 2.87 Å, where Mg had 1 S at 2.65 Å and 5 Se at 2.71 to 2.77 Å. At a charge of +1, with two unpaired electrons and 93% of the atoms' spin on one V, it has 1 S at 2.58 Å and 5 Se at 2.61 to 2.67 Å, where Mg had 1 S at 2.65 Å and 5 Se at 2.71 to 2.77 Å. At a charge of 0, with three unpaired electrons and 98% of the atoms' spin on one V, it has 1 S at 2.62 Å and 5 Se at 2.69 to 2.72 Å, where Mg had 1 S at 2.65 Å and 5 Se at 2.71 to 2.77 Å.", "These energies put the crystal 16 meV per atom above its competing phases of other formulas, which is within the functional's error, so it is taken as level with them, which narrows the chemical potentials' range or fixes them.", "At a charge of +1 the defect can capture an electron from the conduction-band bottom, which frees 1.77 eV. The atoms then move, by 1.7 amu^½ Å in mass-weighted distance, and give 0.42 eV to phonons, so the emission peaks at 1.35 eV. Of that relaxation, 0.23 eV is the correction for the cell's size, mostly for the ions' polarisation beyond it. The motion and its forces are only those within the cell. By the forces that set off that motion, the phonons' mean energy is 28 meV, and so the Huang–Rhys factor is 15. That makes the band 0.26 eV wide at half its height in the cold, and 0.36 eV at 300 K. The two states' parabolas cross 1.1 eV up, which is the classical barrier to capture without light. Any error in HSE06's gap passes into these energies. Stiff modes rule the phonons' mean energy, so the Huang–Rhys factor is a lower bound. This isn't the light of a transition within V's own d or f shells, which wasn't calculated. In our tests in GaN, this method's emission peaks were 0.15 to 0.9 eV too low.", "Where V has a partly filled d or f shell, its levels are less sure, since r²SCAN misplaces such a shell. That near the valence-band top, and at so high a charge, (+2/+1) may not lie in the gap at all, given the error of the correction for the cell's size.", "With the Fermi level less than 0.65 eV above the valence-band top its energy is below zero, so it would form until it had pushed the Fermi level back.", "At a charge of +3 and −1, where it isn't stable, the last carriers may be the band's own, which only so small a cell holds near the defect. The level (+2/+1) lies inside r²SCAN's own valence band, and would leave the gap if it moved with that edge to HSE06's. Only the nearest neighbours are listed, so longer bonds may be left out. HSE06 often makes so wide a gap too narrow, by a few tenths of an eV or, in the widest, by over 2 eV, so levels may lie further from one edge or both than is given, and one just inside the true gap may be missed. The edges' error also passes into the formation energies of charged states, and of those with a shallow or localised carrier."]}, "run_times": {"this_property": ["Our DFT code, r²SCAN single point (12 atoms, 36 k-points): 6 s on 4 vCPUs (AMD EPYC).", "Our DFT code, HSE06 single point with band energies (12 atoms, 36 k-points, bands at 2 k-points): 66 s on 16 vCPUs (AMD EPYC).", "Our DFT code, r²SCAN single point with band energies (12 atoms, 100 k-points, bands at 4 k-points): 13 s on 4 vCPUs (AMD EPYC).", "Our DFT code, r²SCAN DFPT Γ-point phonons, permittivity and Born charges with their ground state (12 atoms, 4×4×4 k-mesh, further k-points of its own for the field's response): 51 s on 16 vCPUs (AMD EPYC).", "pydefect, finite-size charge corrections, 30 runs: 2 to 3 s each on 4 vCPUs, summing to 61 s.", "Its runs, timed or not, include those on the perfect crystal, and any on an element, but not those behind its hull of competing phases."]}}